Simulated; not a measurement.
{"formula": "BiGaTeO6", "space_group": "P312", "property": "spin–orbit splittings at the band edges", "method": {"name": "r²SCAN with spin–orbit coupling", "program": "dft", "known_error": "In our tests on 11 semiconductors with no atom heavier than tellurium, r²SCAN's split-off energies were typically 5% under the measured ones (in Carrier and Wei, arXiv:cond-mat/0403409), while its gaps are usually too narrow, and its spin splittings have had only one test against measurement (Sakano et al., arXiv:1205.3005)."}, "notes": ["The bands, and so the gap, were made self-consistent with spin–orbit coupling, with no atom moved.", "Coordinates of k are in the reciprocal axes of the conventional cell.", "The remaining notes are on the crystal's structure and ground state.", "With spin–orbit coupling a gap in r²SCAN is usually too narrow, so it needn't be nearer the real one than the gap without."], "structure": {"cell": {"a": 5.163, "c": 5.009}, "sites": [["Bi", "1a", 0, 0, 0], ["Ga", "1d", "1/3", "2/3", 0.5], ["Te", "1f", "2/3", "1/3", 0.5], ["O", "6l", 0.3741, 0.0074, 0.2854]], "relaxed_in": "r²SCAN", "starting_structure": "a calculated one from the Open Quantum Materials Database"}, "values": {"r²SCAN_gap_without_the_coupling_eV": 2.84, "r²SCAN_gap_with_the_coupling_eV": 2.31, "valence_top_at": "near k = (0.33, 0.33, 0.16)", "conduction_bottom_at": "near k = (0.33, 0.33, 0.22)", "valence_spin_splitting_meV": 2, "conduction_spin_splitting_meV": 830}, "measured": ["Measured: band gap 3.49 eV (298 K, UV-vis diffuse reflectance)."], "ground_state": {"method": "r²SCAN", "program": "dft", "energy_above_hull_meV_per_atom": 0, "magnetic_order": "none"}, "notes_on_the_results": {"notes": ["Without the coupling, neither edge is a threefold level that lies clear of the other bands, so no split-off energy is given.", "Spins at the valence edge: the band's two branches lie 2.2 meV apart. The edge is a valley away from the k-points at which time reversal makes them meet, so it has no Rashba coefficient. Of such points the band comes nearest to the edge at M, 393 meV lower, near which its branches part by 2αk, with α of 0.08 eV Å roughly along [0 1 −3] and next to nothing across it.", "Spins at the conduction edge: the band's two branches lie 826 meV apart, with their spins along [0 0 1]. The edge is a valley away from the k-points at which time reversal makes them meet, so it has no Rashba coefficient. Of such points the band comes nearest to the edge at A, 99 meV higher, near which its branches part by 2αk, with α of 0.58 eV Å across [0 0 1] and 0.08 along it.", "The remaining notes are on the crystal's structure and ground state.", "Without spin–orbit coupling, a wide gap in r²SCAN of an oxide of Bi is typically within about 10% of the measured edge of absorption."]}, "run_times": {"this_property": ["r²SCAN+SOC single point with band energies (9 atoms, 96 k-points, with a search for the band edges): 32 s on 16 vCPUs (AMD EPYC)."]}}